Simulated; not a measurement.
{"property": "binding energies and charge levels of a defect pair", "host": "wurtzite AlN", "formula": "AlN", "space_group": "P6_3mc", "defect": "Zr on a site of Al next to a vacancy of Al", "symbol": "Zr_Al–v_Al", "method": "The defects' values and the gaps are calculated by DFT, and not measured. The main ones are the hybrid HSE06's, with PBE0's and r²SCAN's beside them where those were obtained. The program is the DFT code (and for some runs version 0.2.0), a plane-wave PAW code, at 420 eV, with one mean-value k-point in each supercell. In every functional the cell is held at r²SCAN's lattice, and the host's sites and the distances between them are r²SCAN's. At each charge r²SCAN relaxed many starts in the small cell (sites, bonds made or broken, spins and random moves), and the best of those in the main cell. HSE06 then relaxed the best few at the charges that might be stable, with further starts where a carrier might settle on one atom. PBE0, whose gap is wider, relaxed HSE06's lowest states again. Charged cells have Kumagai and Oba's correction (Phys. Rev. B 89, 195205), by our own code, with the static permittivity. Band edges are the perfect crystal's in the same functional, a hybrid's from a coarse mesh plus r²SCAN's change to a fine one, and they aren't shifted to the measured gap. As a check of the size, r²SCAN's lowest structures were relaxed again in the large cell. There is no spin–orbit coupling, dispersion term or vibrational energy. Each run's spin is collinear and fixed. Open shells with no net spin were tried only on dangling bonds in a covalent crystal, or where some moments had turned over by themselves. Holes on separate anions were mostly tried only with parallel spins, so their net spin is undecided.", "known_error": "Against 60 measured levels of pairs, most of them in Si and none a deep one in an oxide, this method's HSE06 missed by 0.09 eV on average and by at most 0.42, so close levels or spins may be in the wrong order, and 14 of the 60 came out metastable or at or beyond a band's edge. Against 18 measured binding energies HSE06 missed by 0.21 eV on average and by at most 0.74, nearly always binding too strongly. Other functionals' values weren't checked against measurements. Levels in wide-gap oxides and nitrides are probably less sure, since they move with the share of exact exchange. The large cell moved about 95% of r²SCAN's levels and bindings by 0.09 eV or less, though it tends to move a layered host's further. Searching 61 defects again, with three times the random moves, found a lower state in HSE06 for 5 of them, by 0.2 to 0.5 eV, and at 7 of 183 stable charges.", "definitions": "The two parts are nearest neighbours of their kinds of site, and an interstitial lies beside its partner or on an atom beside it. A binding energy is the separate parts' energy less the pair's, so it's positive where they attract. At a fixed charge the parts share it in the cheapest way that their counted states allow, which may leave a hole (h⁺) or an electron (e⁻) to the crystal. At a given Fermi level each has its own stable charge, and electrons come and go at that level. A neutral defect is the lowest of its neutral state and its charged ones with their carriers given to the crystal, at the band's edge or self-trapped. Each charge has the lowest sites, shape and spin that were found for it, so a level may join states on unlike sites. Levels are thermodynamic. Stable charges, structures and unlabelled values are HSE06's. A level at or just beyond an edge is of a localised state, and may lie inside the real gap, above all where HSE06's is too narrow. Another functional's values are for the same charges, from its own valence band, and may lie outside its own gap. They're left out where no such state was obtained in it, or its lowest isn't counted. A state isn't counted if a carrier has over 30% of its weight spread on the far half of the atoms, so shallow, hydrogen-like levels are missing, and such a donor or acceptor shows as charged across the gap. Nor is one in which the host breaks down at an extreme charge, by joining its anions with more holes than the parts bring or by further atoms leaving their sites, though most that have a milder charge's shape do count, as do most pairs with v_O at +2. Such states weren't searched in full. A state's energy is its cell's less the perfect cell's, with its electrons exchanged at the valence band's top and no reservoir for its atoms. Its nearest atoms are in Å from its middle. An atom's moment is the spin in its share of the cell, which can be a neighbour's dangling bond's. A small v is a vacancy.", "notes_with_values_in_HSE06_unless_they_name_another_method": ["Some of these results are doubtful; see the notes after them."], "band_gap_eV": {"HSE06": 5.6, "PBE0": 6.32, "r2SCAN": 4.88}, "binding_energies": {"at_fixed_charge": [{"reaction": "Zr_Al(+1) + v_Al(+1) → Zr_Al–v_Al(+2)", "binding_eV": {"HSE06": -0.53, "PBE0": -0.53, "r2SCAN": -0.47, "r2SCAN_in_the_large_cell": -0.44}}, {"reaction": "Zr_Al(+1) + v_Al(0) → Zr_Al–v_Al(+1)", "binding_eV": {"HSE06": 0.4, "PBE0": 0.41, "r2SCAN": 0.31, "r2SCAN_in_the_large_cell": 0.32}}, {"reaction": "Zr_Al(+1) + v_Al(-1) → Zr_Al–v_Al(0)", "binding_eV": {"HSE06": 1.4, "PBE0": 1.41, "r2SCAN": 1.29, "r2SCAN_in_the_large_cell": 1.3}}, {"reaction": "Zr_Al(+1) + v_Al(-2) → Zr_Al–v_Al(-1)", "binding_eV": {"HSE06": 1.8, "PBE0": 1.81, "r2SCAN": 1.78, "r2SCAN_in_the_large_cell": 1.84}}, {"reaction": "Zr_Al(+1) + v_Al(-3) → Zr_Al–v_Al(-2)", "binding_eV": {"HSE06": 2.23, "PBE0": 2.23, "r2SCAN": 2.23, "r2SCAN_in_the_large_cell": 2.25}}], "by_fermi_level_in_HSE06": [{"fermi_level": "the valence band's top", "reaction": "Zr_Al(+1) + v_Al(+1) → Zr_Al–v_Al(+2)", "binding_eV": {"HSE06": -0.53}}, {"fermi_level": "mid-gap", "reaction": "Zr_Al(+1) + v_Al(-2) + e⁻ → Zr_Al–v_Al(-2)", "binding_eV": {"HSE06": 2.18}}, {"fermi_level": "the conduction band's bottom", "reaction": "Zr_Al(-1) + v_Al(-3) → Zr_Al–v_Al(-2) + 2 e⁻", "binding_eV": {"HSE06": 0.87}}], "between_neutral_defects_in_HSE06": {"binding_eV": {"HSE06": 3.97}, "with_their_carriers_in_the_crystal": []}, "further_apart_in_r2SCAN": {"charge": -2, "about": "Some pairings beyond nearest neighbours, on the nearest pair's kinds of site, each relaxed once at its spin, with no search. A negative energy means that it's bound more strongly.", "pairings": [{"sites_apart_Å": 4.37, "energy_above_the_nearest_pair_eV": {"r2SCAN": 0.97}}, {"sites_apart_Å": 4.37, "energy_above_the_nearest_pair_eV": {"r2SCAN": 1.0}}]}}, "stable_charges_in_HSE06": [2, 1, 0, -1, -2], "charge_transition_levels": [{"transition": "(+2/+1)", "above_valence_band_eV": {"HSE06": 0.09, "PBE0": 0.47, "r2SCAN": -0.45, "r2SCAN_in_the_large_cell": -0.41}, "below_conduction_band_in_HSE06_eV": 5.51}, {"transition": "(+1/0)", "above_valence_band_eV": {"HSE06": 1.02, "PBE0": 1.39, "r2SCAN": 0.52, "r2SCAN_in_the_large_cell": 0.53}, "below_conduction_band_in_HSE06_eV": 4.58}, {"transition": "(0/-1)", "above_valence_band_eV": {"HSE06": 2.0, "PBE0": 2.38, "r2SCAN": 1.45, "r2SCAN_in_the_large_cell": 1.42}, "below_conduction_band_in_HSE06_eV": 3.6}, {"transition": "(-1/-2)", "above_valence_band_eV": {"HSE06": 2.42, "PBE0": 2.8, "r2SCAN": 1.93, "r2SCAN_in_the_large_cell": 1.92}, "below_conduction_band_in_HSE06_eV": 3.18}], "levels_at_or_just_beyond_an_edge_in_HSE06": [{"transition": "(-2/-3)", "above_valence_band_eV": {"HSE06": 5.87, "r2SCAN": 5.33}, "below_conduction_band_in_HSE06_eV": -0.27}], "parts_alone": {"Zr_Al": {"stable_charges_in_HSE06": [1, 0, -1], "charge_transition_levels": [{"transition": "(+1/0)", "above_valence_band_eV": {"HSE06": 4.59, "PBE0": 4.97, "r2SCAN": 4.07, "r2SCAN_in_the_large_cell": 4.07}, "below_conduction_band_in_HSE06_eV": 1.01}, {"transition": "(0/-1)", "above_valence_band_eV": {"HSE06": 5.25, "PBE0": 5.64, "r2SCAN": 4.66, "r2SCAN_in_the_large_cell": 4.64}, "below_conduction_band_in_HSE06_eV": 0.35}]}, "v_Al": {"stable_charges_in_HSE06": [1, 0, -1, -2, -3], "charge_transition_levels": [{"transition": "(+1/0)", "above_valence_band_eV": {"HSE06": 1.01, "PBE0": 1.41, "r2SCAN": 0.33, "r2SCAN_in_the_large_cell": 0.35}, "below_conduction_band_in_HSE06_eV": 4.59}, {"transition": "(0/-1)", "above_valence_band_eV": {"HSE06": 2.03, "PBE0": 2.39, "r2SCAN": 1.5, "r2SCAN_in_the_large_cell": 1.51}, "below_conduction_band_in_HSE06_eV": 3.57}, {"transition": "(-1/-2)", "above_valence_band_eV": {"HSE06": 2.4, "PBE0": 2.77, "r2SCAN": 1.94, "r2SCAN_in_the_large_cell": 1.96}, "below_conduction_band_in_HSE06_eV": 3.2}, {"transition": "(-2/-3)", "above_valence_band_eV": {"HSE06": 2.85, "PBE0": 3.22, "r2SCAN": 2.38, "r2SCAN_in_the_large_cell": 2.34}, "below_conduction_band_in_HSE06_eV": 2.75}]}}, "states": [{"method": "HSE06", "charge": 3, "stable_for_fermi_levels_eV": null, "net_spin_μB": 3, "structure": "One Zr lies on a 4-fold site of Al, with 4 N at 2.01 to 2.08 Å. A 4-fold site of Al is empty, 3.12 Å from the Zr. Of the host's other atoms, these have drawn together: N–N from 3.11 to 1.40 Å. Of the host's other atoms, these have drawn apart: Al–N from 1.89 to 3.10 Å and Al–N from 1.89 to 3.04 Å. Its largest moments, in μB, are 0.83 on N, 0.81 on N, 0.46 on N and 0.45 on N.", "energy_eV": {"HSE06": -3101.84}, "of_which_Kumagai_Oba_correction_eV": 1.782}, {"method": "HSE06", "charge": 2, "stable_for_fermi_levels_eV": [0.0, 0.09], "net_spin_μB": 2, "structure": "One Zr lies on a 4-fold site of Al, with 5 N at 2.02 to 2.91 Å. A 4-fold site of Al is empty, 3.12 Å from the Zr. Its largest moments, in μB, are 0.85 on N, 0.84 on N, 0.81 on N and -0.80 on N. With opposed moments it may be a broken-symmetry stand-in, in which case the true spin state and the gaps to other spins may differ.", "energy_eV": {"HSE06": -3102.831}, "of_which_Kumagai_Oba_correction_eV": 0.835, "nearest_atoms": ["Zr -0.76 0.44 -1.29", "N -2.46 -0.51 -1.84", "N 0.92 -0.53 -1.84", "N -0.79 2.39 -1.84", "N -1.02 0.59 0.77", "N 0.75 -0.44 3.42", "N 2.53 0.58 0.61", "N 0.77 -2.49 0.60"], "next_state_found": {"method": "HSE06", "higher_by_eV": {"HSE06": 0.01}, "net_spin_μB": 0, "structure": "One Zr lies on a 4-fold site of Al, with 5 N at 2.02 to 2.89 Å. A 4-fold site of Al is empty, 3.13 Å from the Zr. Its largest moments, in μB, are 0.84 on N, 0.83 on N, -0.82 on N and -0.80 on N. With opposed moments it may be a broken-symmetry stand-in, in which case the true spin state and the gaps to other spins may differ."}}, {"method": "HSE06", "charge": 1, "stable_for_fermi_levels_eV": [0.09, 1.02], "net_spin_μB": 3, "structure": "One Zr lies on a 4-fold site of Al, with 5 N at 1.96 to 2.93 Å. A 4-fold site of Al is empty, 2.93 Å from the Zr. Its largest moments, in μB, are 0.84 on N, 0.83 on N, 0.81 on N and 0.14 on N.", "energy_eV": {"HSE06": -3102.739}, "of_which_Kumagai_Oba_correction_eV": 0.219, "nearest_atoms": ["Zr 0.76 0.44 1.17", "N -0.90 -0.52 0.78", "N 2.49 -0.55 0.68", "N 0.77 2.44 0.68", "N 0.79 0.46 3.26", "N 1.02 0.59 -1.74", "N -2.52 0.58 -1.83", "N -0.76 -2.49 -1.83"], "next_state_found": {"method": "HSE06", "higher_by_eV": {"HSE06": 0.01}, "net_spin_μB": 1, "structure": "One Zr lies on a 4-fold site of Al, with 5 N at 1.95 to 2.94 Å. A 4-fold site of Al is empty, 2.93 Å from the Zr. Its largest moments, in μB, are -0.84 on N, 0.84 on N and 0.82 on N. With opposed moments it may be a broken-symmetry stand-in, in which case the true spin state and the gaps to other spins may differ."}}, {"method": "HSE06", "charge": 0, "stable_for_fermi_levels_eV": [1.02, 2.0], "net_spin_μB": 2, "structure": "One Zr lies 0.38 Å from a 4-fold site of Al, with 5 N at 1.95 to 2.57 Å. A 4-fold site of Al is empty, 2.71 Å from the Zr. Its largest moments, in μB, are 0.84 on N and 0.84 on N.", "energy_eV": {"HSE06": -3101.72}, "of_which_Kumagai_Oba_correction_eV": 0, "nearest_atoms": ["Zr 0.73 0.43 1.06", "N -0.95 -0.55 0.96", "N 0.97 0.56 -1.50", "N 2.53 -0.55 0.78", "N 0.80 2.47 0.78", "N -2.50 0.60 -1.72", "N -0.74 -2.49 -1.72", "N 0.82 0.47 3.28"], "next_state_found": {"method": "HSE06", "higher_by_eV": {"HSE06": 0.33}, "net_spin_μB": 2, "structure": "One Zr lies on a 4-fold site of Al, with 4 N at 1.95 to 2.06 Å. A 4-fold site of Al is empty, 3.01 Å from the Zr. Its largest moments, in μB, are 0.80 on N, 0.78 on N and 0.15 on N."}}, {"method": "HSE06", "charge": -1, "stable_for_fermi_levels_eV": [2.0, 2.42], "net_spin_μB": 1, "structure": "One Zr lies 0.41 Å from a 4-fold site of Al, with 5 N at 1.93 to 2.52 Å. A 4-fold site of Al is empty, 2.69 Å from the Zr. Its largest moments, in μB, are 0.83 on N.", "energy_eV": {"HSE06": -3099.717}, "of_which_Kumagai_Oba_correction_eV": 0.18, "nearest_atoms": ["Zr -0.74 0.43 1.04", "N 0.92 -0.56 1.07", "N -0.99 0.57 -1.46", "N 2.43 0.55 -1.66", "N -2.54 -0.56 0.80", "N -0.79 2.48 0.80", "N 0.74 -2.49 -1.71", "N -0.83 0.48 3.30"], "next_state_found": {"method": "HSE06", "higher_by_eV": {"HSE06": 0.3}, "net_spin_μB": 1, "structure": "One Zr lies on a 4-fold site of Al, with 4 N at 1.95 to 2.08 Å. A 4-fold site of Al is empty, 2.97 Å from the Zr. Its largest moments, in μB, are 0.79 on N."}}, {"method": "HSE06", "charge": -2, "stable_for_fermi_levels_eV": [2.42, 5.6], "net_spin_μB": 0, "structure": "One Zr lies 0.45 Å from a 4-fold site of Al, with 5 N at 1.92 to 2.48 Å. A 4-fold site of Al is empty, 2.66 Å from the Zr.", "energy_eV": {"HSE06": -3097.294}, "of_which_Kumagai_Oba_correction_eV": 0.737, "nearest_atoms": ["Zr -0.73 -0.43 1.03", "N 0.92 0.53 1.15", "N -1.00 -0.58 -1.43", "N -2.54 0.56 0.82", "N -0.79 -2.49 0.81", "N 2.45 -0.59 -1.65", "N 0.73 2.44 -1.65", "N -0.84 -0.49 3.31"], "next_state_found": {"method": "HSE06", "higher_by_eV": {"HSE06": 0.27}, "net_spin_μB": 0, "structure": "One Zr lies on a 4-fold site of Al, with 4 N at 1.93 to 2.07 Å. A 4-fold site of Al is empty, 2.99 Å from the Zr."}}, {"method": "HSE06", "charge": -3, "stable_for_fermi_levels_eV": null, "net_spin_μB": 1, "structure": "One Zr lies 0.57 Å from a 4-fold site of Al, with 5 N at 1.94 to 2.46 Å. A 4-fold site of Al is empty, 2.52 Å from the Zr. Its largest moments, in μB, are 0.63 on Zr.", "energy_eV": {"HSE06": -3091.429}, "of_which_Kumagai_Oba_correction_eV": 1.699}, {"method": "HSE06", "charge": -4, "stable_for_fermi_levels_eV": null, "net_spin_μB": 0, "structure": "One Zr lies 0.74 Å from a 4-fold site of Al, with 4 N at 2.05 to 2.41 Å. A 4-fold site of Al is empty, 2.33 Å from the Zr. Of the host's other atoms, these have drawn together: Al–N from 3.08 to 2.09 Å and N–Al from 3.08 to 2.19 Å.", "energy_eV": {"HSE06": -3084.89}, "of_which_Kumagai_Oba_correction_eV": 2.83}], "search": {"charges_tried": [-4, -3, -2, -1, 0, 1, 2, 3, 4], "r2SCAN_relaxations_in_the_small_cell": 545, "r2SCAN_relaxations_in_the_main_cell": 69, "HSE06_relaxations": 29}, "host_crystal": {"lattice": "relaxed in r²SCAN", "primitive_cell_Å": ["3.1066 0.0000 0.0000", "-1.5533 2.6904 0.0000", "0.0000 0.0000 4.9785"], "atoms_Å": ["Al 0.0000 1.7936 0.0010", "Al 1.5533 0.8968 2.4902", "N 0.0000 1.7936 1.9008", "N 1.5533 0.8968 4.3900"], "static_permittivity_in_r2SCAN_xx_yy_zz": [7.7, 7.7, 9.1], "supercells": {"small": {"atoms": 72, "nearest_image_Å": 9.6}, "main": {"atoms": 160, "nearest_image_Å": 12.4, "matrix": [[-4, 0, 0], [1, -2, 2], [2, 5, 0]], "k_point": [0.188, 0.145, 0.25]}, "large": {"atoms": 320, "nearest_image_Å": 15.9}}}, "notes_on_the_results": {"notes_with_values_in_HSE06_unless_they_name_another_method": ["Zr_Al–v_Al(+2) has another spin within 0.1 eV, so its spin is undecided.", "Zr_Al–v_Al(+1) has another spin within 0.1 eV, so its spin is undecided.", "v_Al(+1) has another spin within 0.1 eV, so its spin is undecided.", "In r²SCAN, at some Fermi levels, the atoms of v_Al are lower as another defect of charge +3, which isn't counted. There: One N lies on a 4-fold site of Al, with 3 N at 1.57 to 1.58 Å. A 4-fold site of N is empty, 2.01 Å from the N. Of the host's other atoms, these have drawn together: Al–N from 3.08 to 2.26 Å."]}, "run_times": ["search of many r²SCAN relaxations, four at a time, in the small cell, 14 runs (71 to 72 atoms): 432 to 1,619 s each on 16 vCPUs (AMD EPYC).", "r²SCAN relaxation, in the main cell, 73 runs: 26 to 223 s each on 8 vCPUs (AMD EPYC).", "HSE06 band edges, in the primitive cell (4 atoms): 8 s on 32 vCPUs (AMD EPYC).", "r²SCAN band edges, in the primitive cell, 2 runs (4 atoms): 6 to 10 s each on 32 vCPUs (AMD EPYC).", "HSE06 relaxation, in the main cell, 30 runs: 5 to 12 s each on one H100.", "r²SCAN relaxation, in the large cell: 29 s on 32 vCPUs (AMD EPYC).", "r²SCAN relaxation, in the large cell, 5 runs: 5 to 9 s each on one H100.", "PBE0 relaxation, in the main cell, 6 runs: 4 to 8 s each on one H100.", "PBE0 band edges, in the primitive cell (4 atoms): 9 s on 32 vCPUs (AMD EPYC)."]}